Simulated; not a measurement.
{"formula": "Pu2Pd2In", "space_group": "P4/mbm", "property": "altermagnetism and spin splitting", "method": {"name": "r²SCAN", "program": "dft", "known_error": "Its classing of a given order agreed with a second analysis for all 137 antiferromagnets in our tests, so it is as sure as the calculated order and structure."}, "notes": ["These values belong to the calculated collinear order, which may well not be the real one, and another order would have others.", "The values leave out spin–orbit coupling.", "The remaining notes are on the crystal's structure and ground state.", "A partly filled 5f shell has several states in r²SCAN, and a calculation can end in one that is up to 0.1 eV per atom above the lowest, with another gap and another ranking of the magnetic orders. In our tests, r²SCAN's volumes for metals with moments on plutonium ran from 6% too small to 10% too large.", "The moments on plutonium are the spins alone, without the orbital moment, which opposes the spin and is usually as large or larger. The real moments on plutonium, and their order, may be quite different, and in many such metals they vanish. With five 5f electrons plutonium's real moment is about 1 μB at most, and with six it is zero, so a larger spin here doesn't mean a larger real moment.", "DFT can miss strong correlation in the 5f bands of plutonium, so the real states at the Fermi level may be quite different.", "r²SCAN can give a metal moments that are too large, or that the real one lacks, and can choose the wrong order."], "caution": "The crystal's structure or ground state is in some doubt; see the notes after the results.", "values": {"is_altermagnet": false, "largest_spin_moment_within_a_sphere_μB": 4.9, "best_other_order_less_best_altermagnet_meV_per_magnetic_atom": -36}, "structure": {"cell": {"a": 7.675, "c": 3.89}, "sites": [["Pu", "4g", 0.1769, 0.6769, 0], ["Pd", "4h", 0.372, 0.872, 0.5], ["In", "2b", 0, 0, 0.5]], "relaxed_in": "r²SCAN", "starting_structure": "a calculated one from the Materials Project"}, "ground_state": {"method": "r²SCAN", "program": "dft", "energy_above_hull_meV_per_atom": 0, "magnetic_order": "antiferromagnetic"}, "notes_on_the_results": {"notes": ["In the calculated order, spins are opposed in all of the Pu–Pu pairs at 3.84 Å and in all at 3.89 Å. The real crystal's pattern can be another.", "It isn't an altermagnet, since a translation takes one spin's atoms to the other's, which makes the two spins' bands the same at every k-point. Of the orders that were searched, the best altermagnet lies 36 meV per Pu higher. That compares the best order of each sort on the structure and k-points of the search's rougher runs, and so leaves out what each gains by relaxing.", "The remaining notes are on the crystal's structure and ground state.", "In its magnetic order, a distortion strains the crystal by up to 0.2% and shifts atoms by up to 0.03 Å, which is averaged out in the structure that is given."]}}